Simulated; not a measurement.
{"formula": "Li2Mg8Ni", "space_group": "C2/m", "property": "electric field gradients and quadrupole couplings", "method": {"name": "r²SCAN", "program": "our DFT code", "known_error": "In our tests on 74 crystals, 83 quadrupole couplings of various elements lay typically 10% from the measured ones, and within 25% four times in five, though small ones can be far off."}, "notes": ["The gradients are for atoms at rest. Vzz is the tensor's principal value of largest size. A coupling is the size of eQVzz/h, for the isotope's tabulated quadrupole moment Q (Stone, IAEA, INDC(NDS)-0833, 2021). A site's number counts its element's sites in the structure's order.", "The gradient at Ni is less sure than the known error says. In our repeats of gradients over 0.3 × 10²¹ V/m² that passed our other checks, our DFT code's and VASP's sizes differed by over a quarter at 17 of 48 sites of Ni and 12 of 44 of Ir, against 4% of all others."], "caution": "Some of these results are doubtful; see the notes after them.", "structure": {"cell": {"a": 15.787, "b": 4.713, "c": 5.801, "beta": 93.01}, "sites": [["Li", "4i", 0.3518, 0, 0.8302], ["Mg", "4i", 0.0862, 0, 0.4085], ["Mg", "4i", 0.162, 0, 0.911], ["Mg", "4i", 0.2793, 0, 0.3649], ["Mg", "4i", 0.4669, 0, 0.2335], ["Ni", "2a", 0, 0, 0]], "relaxed_in": "r²SCAN", "starting_structure": "a calculated one from the Alexandria database"}, "values": {"sites": {"Li": {"Vzz_1e21_V_per_m2": -0.02}, "Mg1": {"Vzz_1e21_V_per_m2": -0.78, "asymmetry": 0.03, "Vzz_axis": "towards a neighbouring Ni", "isotope": "25Mg", "quadrupole_coupling_size_MHz": 3.75, "highest_NQR_line_MHz": 1.13}, "Mg2": {"Vzz_1e21_V_per_m2": -0.72, "asymmetry": 0.38, "Vzz_axis": "towards a neighbouring Ni", "isotope": "25Mg", "quadrupole_coupling_size_MHz": 3.48, "highest_NQR_line_MHz": 1.02}, "Mg3": {"Vzz_1e21_V_per_m2": 0.1, "asymmetry": 0.32, "Vzz_axis": "along its bonds to Li and Mg", "isotope": "25Mg", "quadrupole_coupling_size_MHz": 0.463, "highest_NQR_line_MHz": 0.136}, "Mg4": {"Vzz_1e21_V_per_m2": -0.89, "asymmetry": 0.63, "Vzz_axis": "along b", "isotope": "25Mg", "quadrupole_coupling_size_MHz": 4.27, "highest_NQR_line_MHz": 1.2}, "Ni": {"Vzz_1e21_V_per_m2": -1.13, "asymmetry": 0.67, "isotope": "61Ni", "quadrupole_coupling_size_MHz": 4.41, "highest_NQR_line_MHz": 2.37}}}, "ground_state": {"method": "r²SCAN", "program": "our DFT code", "energy_above_hull_meV_per_atom": 20, "magnetic_order": "none"}, "notes_on_the_results": {"notes": ["At Mg3, a coarser mesh of k-points changes the gradient by 19%.", "At Li and Ni, a coarser mesh of k-points may change the gradient by up to a quarter, or by 0.04 × 10²¹ V/m² where it is small.", "At Li the asymmetry comes out as 0.47, and 7Li's coupling and highest NQR line as 0.022 and 0.011 MHz. Only Vzz is given as a value, and it shows only that the gradient is near zero, since in a metal so small a one may be mostly the k-mesh's noise."]}, "run_times": {"this_property": ["Our DFT code, r²SCAN single point with electric field gradients, 2 runs (11 atoms): 11 s (480 k-points) and 29 s (864 k-points) on 16 vCPUs (Intel Xeon)."]}}